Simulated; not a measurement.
{"formula": "Y2MgSn9", "space_group": "P4/mmm", "property": "relaxed structure and formation energy", "method": {"name": "r²SCAN", "program": "dft", "known_error": "On alloys and other crystals with few anions or none in our tests, it missed measured formation enthalpies by 0.05 eV per atom and volumes by 1.5% on average. Its competing phases and elements may have used any of our builds. Put on one zero, their energies agreed within 0.13 meV per atom in nine of ten, but about one magnetic run in fifty ended in another state."}, "notes": ["A learned potential took the relaxation's first steps, and DFT finished it. No distortion of lower symmetry was looked for, except any that an order of spins or orbitals brings, so the crystal may be unstable against one.", "The values with spin–orbit coupling rest on a further run, with no atom moved. All the others leave it out.", "The hull is built from a list of measured and predicted phases of these elements, in the same method. Most of those were relaxed by a learned potential and then loosely by DFT, which in a few left the potential's cell as it was.", "In our tests the cohesive energies of 22 transition metals missed by 0.4 eV per atom on average, and a compound carries its elements' errors in proportion.", "The states at the Fermi level are averaged over about 0.1 eV.", "A label such as Sn1 counts that element's sites, in the structure's order.", "The formation energy is relative to hcp Y (ferromagnetic in r²SCAN, unlike the real metal; the moments lower that metal by about 40 meV per Y atom), hcp Mg and grey Sn.", "Our list of phases has no other structure of this formula, so none was compared.", "r²SCAN puts grey tin, the reference for Sn, about 0.1 eV per atom too far below white tin, the metal (against the real difference in Mehl et al., arXiv:2010.07168). So a metal's formation energy can be about 0.1 eV too high for each Sn atom, as our fit to measured intermetallics also finds, with a wide scatter. That changes its energy above the hull only where elemental Sn is a competing phase."], "structure": {"cell": {"a": 4.625, "c": 14.463}, "sites": [["Y", "2g", 0, 0, 0.3405], ["Mg", "1a", 0, 0, 0], ["Sn", "1c", 0.5, 0.5, 0], ["Sn", "2e", 0, 0.5, 0.5], ["Sn", "2h", 0.5, 0.5, 0.3304], ["Sn", "4i", 0, 0.5, 0.1637]], "relaxed_in": "r²SCAN", "before_relaxation": {"source": "a calculated one from the Alexandria database", "space_group": "P4/mmm", "cell": {"a": 4.63, "c": 14.676}, "sites": [["Y", "2g", 0, 0, 0.339], ["Mg", "1a", 0, 0, 0], ["Sn", "1c", 0.5, 0.5, 0], ["Sn", "2e", 0, 0.5, 0.5], ["Sn", "2h", 0.5, 0.5, 0.3292], ["Sn", "4i", 0, 0.5, 0.1638]]}}, "values": {"formation_energy_eV_per_atom": -0.237, "energy_above_hull_meV_per_atom": 116, "cohesive_energy_eV_per_atom": 3.51, "band_gap_eV": 0.0, "states_at_fermi_level_per_eV_per_atom": 0.44, "unenhanced_sommerfeld_coefficient_mJ_per_K2_per_mol_of_atoms": 1.04, "density_g_per_cm3": 6.82, "volume_Å3_per_atom": 25.78, "magnetic_order": "none", "formation_energy_with_spin_orbit_eV_per_atom": -0.234, "band_gap_with_spin_orbit_eV": 0.0, "states_at_fermi_level_with_spin_orbit_per_eV_per_atom": 0.45, "dimensions_of_bonding": 3, "is_polar": false, "nearest_neighbours_Å": {"Mg–Sn": 3.27, "Sn–Sn": 3.27, "Y–Sn": 3.27}, "neighbours": {"Y": "12 Sn (8 at 3.27 and 4 at 3.45 Å) [cuboctahedron]", "Mg": "12 Sn (4 at 3.27 and 8 at 3.31 Å) [cuboctahedron]", "Sn1": "4 Mg at 3.27 Å and 8 Sn at 3.31 Å [cuboctahedron]", "Sn2": "4 Y at 3.27 Å and 8 Sn (4 at 3.27 and 4 at 3.37 Å) [cuboctahedron]", "Sn3": "4 Y at 3.27 Å and 8 Sn (4 at 3.34 and 4 at 3.37 Å) [cuboctahedron]", "Sn4": "8 Sn (4 at 3.27, 2 at 3.31 and 2 at 3.34 Å), 2 Mg at 3.31 Å and 2 Y at 3.45 Å"}, "lowest_mixture_of_other_formulas": [{"formula": "Y2Sn5", "space_group": "Pmmn", "share_of_atoms": 0.583, "formation_energy_eV_per_atom": -0.549, "structure_is_by_analogy": true}, {"formula": "Sn", "share_of_atoms": 0.292}, {"formula": "Mg2Sn", "space_group": "Fm-3m", "share_of_atoms": 0.125, "formation_energy_eV_per_atom": -0.26, "structure_is_from": "the Materials Project"}], "energy_above_that_mixture_meV_per_atom": 116}, "notes_on_the_results": {"notes": ["No moments survive from a start with parallel spins."]}, "run_times": {"relaxation_and_ground_state": ["The learned potential PET-MAD, first guess at the structure, which DFT may not use (12 atoms): 11 s on 4 vCPUs (Intel Xeon).", "r²SCAN single point, 3 runs (12 atoms): from 11 s (128 k-points, light settings) to 23 s (128 k-points, spin-polarised, light settings) on 4 vCPUs (AMD EPYC), summing to 49 s.", "r²SCAN relaxation, 2 runs (12 atoms): 14 s (128 k-points, 7 steps) and 17 s (288 k-points, 6 steps) on 16 vCPUs (AMD EPYC).", "r²SCAN single point with band energies (12 atoms, 144 k-points, bands at 102 k-points): 9 s on 16 vCPUs (AMD EPYC).", "r²SCAN single point with density of states (12 atoms, 98 k-points, 784-point k-mesh for the density of states): 11 s on 16 vCPUs (AMD EPYC).", "r²SCAN+SOC single point with density of states (12 atoms, 98 k-points, 784-point k-mesh for the density of states): 33 s on 16 vCPUs (AMD EPYC).", "Together these used 26 vCPU-minutes."]}}